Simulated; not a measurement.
{"material": "amorphous SiO₂/largely crystalline HfO₂ with an oxide layer of 75% Sr and 25% Y", "family": "dipole layers between amorphous silica and largely crystalline hafnia", "design": {"dopant": "Y", "codopant": "Sr", "share": 75}, "added_cations_1e14_per_cm2": {"Sr": 5.44, "Y": 1.81}, "method": "Learned potentials made this structure. NEP89 quenched the two films, and PET-MAD relaxed them, and then, with every mass set to 25 u, melted the middle of the stack at 5000 K, held it at 3200 K for 4.5 ps, cooled it to 1400 K in 9 ps and then to 100 K, and relaxed it. r²SCAN at 500 eV (PAW, Γ point, dipole correction) then relaxed it for up to 12 steps, towards 0.12 eV/Å. Atoms tagged 0 stayed where the potentials put them, and those tagged 2 moved as one body. The undoped stacks' and crystalline oxides' values were calculated beforehand in the DFT code, with the same PAW files. A threshold shift is the vacuum step of a blank, which is the same stack with a layer of HfO₂, less this stack's.", "check_against_measurements": "This method missed its check: for six elements, differences between mean shifts were 0.32 V off, where 0.25 was allowed and predicting no change gives 0.44. That supports a large change's direction, and not its size. The other quantities are unchecked. Measured with Sr alone, in other stacks: the most negative of five caps of unknown dose (Kirsch et al., Applied Physics Letters, 2008), whose shifts were 0.25 to 0.6 V in size (Sivasubramani et al., VLSI Symposium 2007). Measured with Y alone, in other stacks: −0.14 V for 0.1 nm of its oxide, and −0.22 V for 0.7 nm (Zheng et al., IEEE Transactions on Electron Devices, 2022).", "limits": "There is no silicon channel, gate metal or fixed charge, and the layer was put at the interface by hand. The potentials have no explicit long-range electrostatics. PET-MAD's energies favour large dipoles more than r²SCAN's do, so it probably exaggerates differences between layers. The slab's free faces can set its gap. The melt's height is fixed by an assumed volume for each oxide, which the added thickness mostly repeats.", "note": "This is one small glass. Its step scatters from glass to glass by 0.6 to 1.2 V, depending on the layer, so only the mean of many is a prediction. A state's shares are as the DFT code divides it among the atoms, and another division would give other shares.", "zero_of_the_shifts": "The blank only adds HfO₂ to HfO₂, which should shift nothing, yet its vacuum step lies 0.26 ± 0.05 V from that of the stack with no layer, for an unknown cause. So the zero of these shifts is unsure by about that much, and those from the blank were mostly more negative than the measured ones.", "threshold_shift_of_all_cells_V": {"mean": -1.021, "standard_error": 0.069, "cells": 126, "mean_from_the_stack_with_no_layer": -0.76}, "r2SCAN": {"vacuum_step_hafnia_less_silica_eV": 0.697, "slab_gap_eV": 3.286, "highest_filled_state_shares": {"O": 0.95, "Si": 0.0, "Hf": 0.05, "Y": 0.0, "Sr": 0.0}, "lowest_empty_state_shares": {"O": 0.69, "Si": 0.28, "Hf": 0.0, "Y": 0.0, "Sr": 0.03}, "threshold_shift_V": -1.493, "largest_force_left_eV_per_angstrom": 0.087, "dopants": {"Sr": {"effective_coordination_number": 4.95, "oxygen_bond_angstrom": 2.487, "share_of_its_oxygens_on_Si": 0.36, "share_of_its_oxygens_on_Hf": 0.59}, "Y": {"effective_coordination_number": 5.15, "oxygen_bond_angstrom": 2.275, "share_of_its_oxygens_on_Si": 0.45, "share_of_its_oxygens_on_Hf": 0.45}}, "Si_O_Si_bridges": 44, "oxygens_on_one_Si": 8, "O_O_bonds": 0}, "structure_from_the_learned_potentials": {"cell_angstrom": [10.5, 10.5, 29.0], "elements": "O Si O O Si O O O Si O O O Si Si O O Si O O Si Si Si O O O O O O O Si Si O O Si O Si Si O Si O O O O O O O Si O O Si O Si O Si O Si O O O Si O O O Si O O Si Si O O O O O O Hf O O Hf O Hf O Hf O O Hf O O O O O O Hf O O Hf Hf O O Hf O Hf O O O O O O Hf Hf Hf O Hf O Hf Hf O Hf O O O O Hf O O O Hf Hf O O Hf O O O Hf O O Hf O O O Hf O O O O Y O Sr Sr Sr O O O Sr O Sr O Y O O Sr", "tags": "11101001111001111000000001101101110011010000100011111010011010010000101122212222121121212211212111112211211111222112112211221221122212111222122111111111111111111", "positions_angstrom": [[1.105, 7.566, 10.328], [0.919, 0.697, 11.852], [5.912, 6.057, 9.317], [5.727, 4.44, 7.414], [5.761, 8.377, 11.136], [9.86, 3.636, 6.014], [4.069, 10.345, 7.753], [7.228, 7.959, 10.478], [0.1, 2.871, 13.609], [6.874, 3.779, 9.757], [6.775, 0.506, 13.61], [3.89, 1.062, 5.41], [5.192, 7.603, 6.198], [6.217, 0.828, 12.166], [1.054, 4.999, 10.307], [3.141, 5.986, 9.373], [1.537, 6.254, 9.437], [2.062, 2.992, 5.763], [9.553, 6.292, 6.172], [6.739, 4.906, 8.572], [4.602, 10.347, 6.208], [10.162, 10.208, 6.64], [0.714, 2.523, 7.95], [4.682, 3.587, 5.326], [3.867, 2.398, 7.669], [10.168, 7.501, 12.644], [2.978, 3.491, 11.322], [0.279, 1.008, 5.843], [5.858, 1.457, 9.068], [8.373, 8.562, 9.484], [3.622, 2.554, 6.049], [2.233, 5.488, 12.831], [4.914, 1.861, 12.186], [9.285, 7.494, 14.124], [6.201, 0.14, 6.375], [4.479, 6.776, 9.042], [0.124, 8.36, 11.366], [0.532, 1.312, 10.407], [4.22, 1.172, 8.695], [3.398, 1.184, 10.048], [7.399, 4.626, 5.438], [4.439, 8.884, 5.5], [8.222, 4.952, 7.885], [5.248, 6.187, 5.404], [5.732, 9.979, 11.395], [1.017, 6.368, 7.88], [5.783, 4.693, 5.822], [9.318, 7.638, 8.508], [0.412, 3.607, 12.214], [1.702, 4.476, 11.732], [2.406, 1.158, 12.367], [3.481, 1.984, 11.464], [10.491, 1.229, 13.076], [8.778, 4.847, 6.339], [5.414, 0.396, 18.025], [7.301, 9.563, 6.878], [8.658, 9.953, 6.099], [9.169, 2.998, 14.295], [5.414, 7.582, 12.49], [10.303, 7.266, 7.264], [7.319, 1.616, 11.246], [10.142, 0.188, 8.194], [4.367, 7.405, 7.569], [7.207, 2.166, 9.72], [7.586, 9.566, 8.48], [0.325, 8.695, 6.61], [10.347, 1.604, 8.962], [0.586, 2.57, 6.335], [8.75, 2.07, 9.129], [6.732, 8.081, 6.475], [9.444, 9.136, 10.567], [4.579, 8.045, 10.063], [8.779, 9.453, 21.659], [5.28, 6.73, 21.859], [1.78, 8.204, 23.244], [7.018, 5.466, 19.971], [3.522, 1.809, 23.668], [0.026, 0.368, 22.138], [5.273, 4.201, 21.662], [0.026, 5.617, 22.145], [2.633, 10.383, 17.211], [5.282, 8.204, 23.249], [8.883, 10.181, 17.984], [2.592, 6.916, 16.05], [7.028, 0.366, 22.146], [0.206, 10.237, 19.879], [7.025, 1.806, 23.673], [7.132, 0.087, 20.05], [0.03, 9.5, 23.612], [1.778, 6.73, 21.856], [7.59, 1.63, 16.354], [8.559, 4.057, 19.461], [1.776, 1.48, 21.852], [0.089, 0.846, 15.979], [8.774, 2.953, 23.249], [1.558, 8.428, 19.786], [1.46, 1.975, 18.298], [10.324, 7.729, 20.271], [7.458, 1.178, 18.292], [3.532, 3.275, 19.145], [1.774, 2.952, 23.246], [7.033, 9.5, 23.622], [3.55, 5.531, 20.11], [1.338, 3.133, 14.618], [3.529, 7.06, 23.668], [3.904, 9.218, 15.005], [10.423, 4.778, 19.875], [5.17, 4.367, 19.542], [0.484, 0.289, 17.85], [3.67, 8.408, 16.827], [0.026, 1.805, 23.669], [3.527, 5.617, 22.143], [8.778, 6.73, 21.858], [3.474, 1.493, 18.192], [1.848, 4.63, 19.274], [8.776, 1.483, 21.856], [0.403, 6.834, 17.2], [8.232, 4.864, 17.643], [3.532, 9.502, 23.62], [0.031, 7.058, 23.673], [3.695, 8.412, 18.947], [8.85, 8.89, 19.558], [5.285, 9.451, 21.663], [5.278, 1.479, 21.859], [6.589, 2.926, 19.06], [8.78, 8.204, 23.246], [7.027, 5.616, 22.147], [8.983, 7.356, 17.946], [6.88, 8.119, 19.424], [3.527, 0.366, 22.142], [7.017, 4.248, 23.623], [1.784, 9.451, 21.659], [0.92, 8.713, 17.796], [5.274, 2.954, 23.248], [5.433, 5.3, 17.819], [9.13, 2.301, 18.73], [5.256, 9.553, 19.543], [8.768, 4.203, 21.665], [7.031, 7.056, 23.674], [1.774, 4.201, 21.662], [6.992, 6.634, 18.049], [0.019, 4.248, 23.619], [3.522, 4.251, 23.62], [4.832, 4.821, 14.592], [3.768, 2.594, 16.428], [2.901, 4.59, 15.475], [1.652, 6.598, 18.877], [6.338, 8.637, 14.625], [2.563, 0.913, 15.027], [10.034, 3.254, 16.619], [7.931, 6.632, 13.973], [10.332, 6.927, 15.249], [8.846, 9.032, 14.441], [6.128, 3.582, 16.216], [3.686, 0.364, 20.025], [6.292, 5.32, 12.845], [5.68, 7.861, 16.893], [8.752, 0.706, 14.756], [1.242, 4.823, 17.245], [1.054, 9.581, 11.951], [2.833, 7.641, 13.508]]}, "structure_after_r2SCAN": {"cell_angstrom": [10.5, 10.5, 29.0], "elements": "O Si O O Si O O O Si O O O Si Si O O Si O O Si Si Si O O O O O O O Si Si O O Si O Si Si O Si O O O O O O O Si O O Si O Si O Si O Si O O O Si O O O Si O O Si Si O O O O O O Hf O O Hf O Hf O Hf O O Hf O O O O O O Hf O O Hf Hf O O Hf O Hf O O O O O O Hf Hf Hf O Hf O Hf Hf O Hf O O O O Hf O O O Hf Hf O O Hf O O O Hf O O Hf O O O Hf O O O O Y O Sr Sr Sr O O O Sr O Sr O Y O O Sr", "tags": "11101001111001111000000001101101110011010000100011111010011010010000101122212222121121212211212111112211211111222112112211221221122212111222122111111111111111111", "positions_angstrom": [[1.141, 7.59, 10.271], [0.93, 0.674, 11.82], [5.918, 6.063, 9.3], [5.727, 4.44, 7.414], [5.761, 8.378, 11.115], [9.86, 3.636, 6.014], [4.069, 10.345, 7.753], [7.234, 7.959, 10.462], [0.082, 2.845, 13.525], [6.868, 3.772, 9.741], [6.762, 0.495, 13.568], [3.89, 1.062, 5.41], [5.192, 7.603, 6.198], [6.208, 0.821, 12.133], [1.029, 5.002, 10.259], [3.151, 5.968, 9.355], [1.55, 6.254, 9.424], [2.062, 2.992, 5.763], [9.553, 6.292, 6.172], [6.739, 4.906, 8.572], [4.602, 10.347, 6.208], [10.162, 10.208, 6.64], [0.714, 2.523, 7.95], [4.682, 3.587, 5.326], [3.867, 2.398, 7.669], [10.175, 7.449, 12.538], [2.938, 3.471, 11.252], [0.279, 1.008, 5.843], [5.857, 1.465, 9.038], [8.379, 8.566, 9.484], [3.622, 2.554, 6.049], [2.205, 5.465, 12.761], [4.916, 1.87, 12.131], [9.32, 7.471, 14.032], [6.201, 0.14, 6.375], [4.479, 6.776, 9.042], [0.147, 8.358, 11.314], [0.557, 1.296, 10.375], [4.22, 1.172, 8.695], [3.391, 1.161, 10.032], [7.399, 4.626, 5.438], [4.439, 8.884, 5.5], [8.222, 4.952, 7.885], [5.248, 6.187, 5.404], [5.722, 9.982, 11.343], [1.017, 6.368, 7.88], [5.783, 4.693, 5.822], [9.318, 7.638, 8.508], [0.362, 3.586, 12.124], [1.664, 4.454, 11.68], [2.408, 1.149, 12.336], [3.471, 1.983, 11.435], [10.471, 1.206, 13.0], [8.778, 4.847, 6.339], [5.464, 0.356, 17.88], [7.301, 9.563, 6.878], [8.658, 9.953, 6.099], [9.159, 2.98, 14.215], [5.433, 7.556, 12.444], [10.303, 7.266, 7.264], [7.321, 1.594, 11.213], [10.142, 0.188, 8.194], [4.367, 7.405, 7.569], [7.208, 2.161, 9.703], [7.586, 9.566, 8.48], [0.325, 8.695, 6.61], [10.347, 1.604, 8.962], [0.586, 2.57, 6.335], [8.748, 2.074, 9.102], [6.732, 8.081, 6.475], [9.465, 9.156, 10.534], [4.583, 8.054, 10.035], [8.834, 9.414, 21.503], [5.335, 6.692, 21.702], [1.836, 8.166, 23.088], [7.072, 5.442, 19.81], [3.577, 1.77, 23.512], [0.082, 0.329, 21.982], [5.328, 4.162, 21.505], [0.082, 5.578, 21.988], [2.686, 10.343, 17.082], [5.337, 8.165, 23.092], [8.932, 10.148, 17.839], [2.641, 6.886, 15.919], [7.083, 0.328, 21.989], [0.259, 10.2, 19.727], [7.081, 1.767, 23.517], [7.184, 0.032, 19.894], [0.085, 9.461, 23.455], [1.833, 6.691, 21.7], [7.615, 1.606, 16.243], [8.613, 4.02, 19.326], [1.832, 1.442, 21.696], [0.132, 0.824, 15.849], [8.829, 2.914, 23.093], [1.615, 8.386, 19.652], [1.518, 1.938, 18.129], [10.374, 7.693, 20.105], [7.509, 1.151, 18.177], [3.595, 3.246, 18.974], [1.829, 2.914, 23.089], [7.088, 9.461, 23.465], [3.616, 5.499, 19.951], [1.352, 3.1, 14.489], [3.584, 7.022, 23.512], [3.926, 9.187, 14.888], [10.479, 4.732, 19.701], [5.228, 4.339, 19.394], [0.529, 0.248, 17.72], [3.701, 8.377, 16.715], [0.081, 1.767, 23.513], [3.583, 5.578, 21.987], [8.834, 6.692, 21.701], [3.529, 1.449, 18.068], [1.916, 4.591, 19.13], [8.832, 1.445, 21.699], [0.45, 6.795, 17.087], [8.303, 4.822, 17.5], [3.587, 9.464, 23.463], [0.086, 7.019, 23.516], [3.742, 8.373, 18.819], [8.892, 8.85, 19.415], [5.34, 9.412, 21.507], [5.333, 1.441, 21.703], [6.643, 2.886, 18.942], [8.836, 8.165, 23.089], [7.082, 5.577, 21.99], [9.032, 7.326, 17.794], [6.927, 8.078, 19.266], [3.582, 0.328, 21.986], [7.072, 4.21, 23.466], [1.839, 9.413, 21.502], [0.979, 8.672, 17.647], [5.329, 2.916, 23.091], [5.503, 5.249, 17.656], [9.188, 2.265, 18.596], [5.314, 9.508, 19.398], [8.823, 4.164, 21.508], [7.086, 7.018, 23.517], [1.829, 4.163, 21.506], [7.05, 6.59, 17.908], [0.074, 4.21, 23.462], [3.578, 4.213, 23.463], [4.858, 4.786, 14.454], [3.817, 2.555, 16.276], [2.944, 4.529, 15.373], [1.704, 6.557, 18.734], [6.357, 8.617, 14.545], [2.604, 0.89, 14.938], [10.09, 3.231, 16.52], [7.969, 6.604, 13.915], [10.409, 6.932, 15.116], [8.883, 9.014, 14.296], [6.169, 3.533, 16.07], [3.738, 0.326, 19.865], [6.355, 5.306, 12.779], [5.708, 7.83, 16.765], [8.773, 0.669, 14.703], [1.308, 4.784, 17.094], [1.081, 9.564, 11.908], [2.78, 7.607, 13.486]]}, "run_times": ["melt and quench of 2 cells with the learned potential PET-MAD, 64 runs (161 atoms): 2,506 to 7,075 s each on 4 vCPUs (AMD EPYC, Intel Xeon).", "r²SCAN relaxation, 128 runs (161 atoms): 135 to 1,122 s each on 16 vCPUs (AMD EPYC, Intel Xeon).", "HSE06 single point, 4 runs (161 atoms): 545 to 1,214 s each on 16 vCPUs (AMD EPYC, Intel Xeon)."]}